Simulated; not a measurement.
{"series": "Sn through sheets with no defect", "what_changes": "the sheet", "about": "These values are gathered from the members' own records, and the series may have further members that aren't given here. A pair of members is compared in the methods that have both. The methods disagree on it if two put it in opposite orders, each by more than any stated margin, and it's otherwise too close to tell if one is within that margin. Signs are counted likewise. A percentage is null where the mean size is within the margin. Agreement between methods doesn't show that they're right.", "quantities": [{"quantity": "the barrier for one neutral atom to pass through, from where it lands on the upper face (0 where it falls into the opening; a low one can hide a deep trap, as it leaves out the energy to get away), in eV", "methods_and_checks": ["Plane-wave PAW DFT in our DFT code, on a neutral, free-standing sheet. r²SCAN+rVV10 (in TaS₂ and NbS₂, rev-vdW-DF2) relaxed the minima and paths, which the learned potential PET-MAD-S 1.6 proposed, and the other functionals are single points at its structures. The barriers are unchecked, as we found no measured one for a metal's passage through a known opening. Against related measurements, mostly on supported sheets or bulk crystals, r²SCAN+rVV10 missed two of our marks. Taking a top under the free atom's energy plus 0.3 eV as passable, it gave 4 of 5 reported outcomes (3 of them inferred with DFT's help), but not the only one that was blocked, Au at bilayer silica. For K on graphene it gave a binding 46% (0.46 eV) stronger, and a height just over 7% lower, than those on graphite, against marks of 25% and 7%. It met our marks on 6 bond lengths in graphene's holes (1.2% off on average; 4 are EXAFS fits of N-doped carbon powders) and on adatoms' sites and magnetism (5 of 6 right, but not Co's site). The search can miss a lower path or minimum. A second one, with other random starts and twice the effort, moved 5 of 58 random cases' barriers by over 0.1 eV: one down by 0.4 eV (53%), and four up by 8 to 14%. Another learned potential led DFT to a barrier over 0.1 eV lower in 2 of 27 (by 4 to 5%), and to such a deeper minimum in 1 of 28 (by 7% of its binding). Cells about twice as large moved 10 barriers by 0.05 eV on average (1.5% of their mean, but 45% of the smallest), and their binding energies by up to 7%, though the cases that depend most on the k-mesh weren't among them. In 4 cases VASP, on the same structures, differed by up to 0.02 eV in the barrier (at most 8%) and up to 0.13 eV in the binding energy (29% of that one)."], "members": [{"member": "graphene", "r²SCAN+rVV10": 10.75, "HSE06+rVV10": 11.06, "rev-vdW-DF2": 10.52, "RPBE": 10.35}, {"member": "hexagonal bilayer SiO₂", "r²SCAN+rVV10": 1.72, "HSE06+rVV10": 1.71, "rev-vdW-DF2": 1.73, "RPBE": 2.39}, {"member": "monolayer 1H-MoSe₂", "note": "In r²SCAN+rVV10 the cell's moment is 2 μB at the upper landing and 0 at the top, so the barrier assumes that the spin changes freely on the way.", "r²SCAN+rVV10": 4.24, "HSE06+rVV10": 3.7, "rev-vdW-DF2": 4.24, "RPBE": 4.61}, {"member": "monolayer 1H-MoS₂", "note": "In r²SCAN+rVV10 the cell's moment is 2 μB at the upper landing and 0 at the top, so the barrier assumes that the spin changes freely on the way.", "r²SCAN+rVV10": 6.22, "HSE06+rVV10": 5.64, "rev-vdW-DF2": 6.2, "RPBE": 6.56}, {"member": "monolayer 1H-MoTe₂", "note": "A trap lies on the path, out of which the atom has to climb about 2.5 eV in r²SCAN+rVV10, more than the barrier from above. In r²SCAN+rVV10 the cell's moment is 2 μB at the upper landing and 0 at the top, so the barrier assumes that the spin changes freely on the way. The top is a crossing of two electronic states, and not a smooth saddle. Other functionals would put that crossing elsewhere, so their single points there are probably too low.", "r²SCAN+rVV10": 2.36, "HSE06+rVV10": 2.02, "rev-vdW-DF2": 2.42, "RPBE": 2.53}, {"member": "monolayer 1H-NbS₂", "rev-vdW-DF2": 5.37, "r²SCAN+rVV10": 5.71, "RPBE": 5.39}, {"member": "monolayer 1H-TaS₂", "rev-vdW-DF2": 5.87, "r²SCAN+rVV10": 6.15, "RPBE": 5.96}, {"member": "monolayer 1H-WSe₂", "note": "In r²SCAN+rVV10 the cell's moment is 2 μB at the upper landing and 0 at the top, so the barrier assumes that the spin changes freely on the way.", "r²SCAN+rVV10": 4.93, "HSE06+rVV10": 4.57, "rev-vdW-DF2": 4.92, "RPBE": 5.37}, {"member": "monolayer 1H-WS₂", "note": "In r²SCAN+rVV10 the cell's moment is 2 μB at the upper landing and 0 at the top, so the barrier assumes that the spin changes freely on the way.", "r²SCAN+rVV10": 7.28, "HSE06+rVV10": 6.88, "rev-vdW-DF2": 7.25, "RPBE": 7.71}, {"member": "monolayer 1T-HfSe₂", "note": "In r²SCAN+rVV10 the cell's moment is 2 μB at the upper landing and 0 at the top, so the barrier assumes that the spin changes freely on the way. The finer k-mesh moved r²SCAN+rVV10's binding energy from 2.24 to 1.94 eV, so it probably depends on the cell's size too. On that mesh the guest leaves a band partly filled, which at this coverage costs an energy that a lone atom wouldn't pay. The finer k-mesh moved r²SCAN+rVV10's barrier from 3.07 to 3.50 eV, so it probably depends on the cell's size too. On that mesh the guest leaves a band partly filled, which at this coverage costs an energy that a lone atom wouldn't pay.", "r²SCAN+rVV10": 3.5, "HSE06+rVV10": 3.41, "rev-vdW-DF2": 3.26, "RPBE": 3.17}, {"member": "monolayer 1T-HfS₂", "note": "In r²SCAN+rVV10 the cell's moment is 2 μB at the upper landing and 0 at the top, so the barrier assumes that the spin changes freely on the way. The finer k-mesh moved r²SCAN+rVV10's binding energy from 2.20 to 1.94 eV, so it probably depends on the cell's size too. On that mesh the guest leaves a band partly filled, which at this coverage costs an energy that a lone atom wouldn't pay.", "r²SCAN+rVV10": 4.34, "HSE06+rVV10": 4.15, "rev-vdW-DF2": 4.2, "RPBE": 4.16}, {"member": "monolayer 1T-PtSe₂", "note": "A trap lies on the path, out of which the atom has to climb about 1.8 eV in r²SCAN+rVV10, more than the barrier from above. The finer k-mesh moved r²SCAN+rVV10's binding energy from 2.69 to 2.32 eV, so it probably depends on the cell's size too.", "r²SCAN+rVV10": 1.55, "HSE06+rVV10": 1.55, "rev-vdW-DF2": 1.55, "RPBE": 1.64}, {"member": "monolayer 1T-PtS₂", "note": "A trap lies on the path, out of which the atom has to climb about 3.2 eV in r²SCAN+rVV10, more than the barrier from above. The finer k-mesh moved r²SCAN+rVV10's binding energy from 2.60 to 2.28 eV, so it probably depends on the cell's size too.", "r²SCAN+rVV10": 2.58, "HSE06+rVV10": 2.56, "rev-vdW-DF2": 2.58, "RPBE": 2.66}, {"member": "monolayer 1T-SnS₂", "note": "The highest hop stays outside the sheet, on one face, so the crossing itself is easier than the barrier. The finer k-mesh moved r²SCAN+rVV10's binding energy from 2.89 to 2.35 eV, so it probably depends on the cell's size too. On that mesh the guest leaves a band partly filled, which at this coverage costs an energy that a lone atom wouldn't pay. The finer k-mesh moved r²SCAN+rVV10's barrier from 2.29 to 1.88 eV, so it probably depends on the cell's size too. On that mesh the guest leaves a band partly filled, which at this coverage costs an energy that a lone atom wouldn't pay.", "r²SCAN+rVV10": 1.88, "HSE06+rVV10": 1.81, "rev-vdW-DF2": 1.77, "RPBE": 1.47}, {"member": "monolayer 1T-TiS₂", "r²SCAN+rVV10": 4.47, "HSE06+rVV10": 4.23, "rev-vdW-DF2": 4.25, "RPBE": 4.08}, {"member": "monolayer 1T-ZrS₂", "note": "In r²SCAN+rVV10 the cell's moment is 2 μB at the upper landing and 0 at the top, so the barrier assumes that the spin changes freely on the way. The finer k-mesh moved r²SCAN+rVV10's binding energy from 2.73 to 2.45 eV, so it probably depends on the cell's size too. On that mesh the guest leaves a band partly filled, which at this coverage costs an energy that a lone atom wouldn't pay.", "r²SCAN+rVV10": 4.08, "HSE06+rVV10": 3.83, "rev-vdW-DF2": 3.92, "RPBE": 3.85}, {"member": "monolayer GaS", "note": "In r²SCAN+rVV10 the cell's moment is 2 μB at the upper landing and 0 at the top, so the barrier assumes that the spin changes freely on the way.", "r²SCAN+rVV10": 1.97, "HSE06+rVV10": 1.95, "rev-vdW-DF2": 1.75, "RPBE": 1.67}, {"member": "monolayer GaSe", "note": "In r²SCAN+rVV10 the cell's moment is 2 μB at the upper landing and 0 at the top, so the barrier assumes that the spin changes freely on the way. The finer k-mesh moved r²SCAN+rVV10's barrier from 1.14 to 1.36 eV, so it probably depends on the cell's size too.", "r²SCAN+rVV10": 1.36, "HSE06+rVV10": 1.05, "rev-vdW-DF2": 1.39, "RPBE": 1.82}, {"member": "monolayer InSe", "r²SCAN+rVV10": 1.51, "HSE06+rVV10": 1.41, "rev-vdW-DF2": 1.61, "RPBE": 1.8}, {"member": "monolayer h-BN", "note": "In r²SCAN+rVV10 the cell's moment is 2 μB at the upper landing and 0 at the top, so the barrier assumes that the spin changes freely on the way.", "r²SCAN+rVV10": 8.81, "HSE06+rVV10": 9.06, "rev-vdW-DF2": 8.4, "RPBE": 8.14}], "agreement": {"margin": 0.1, "all methods": {"on_each_member's_sign": {"agree": 20, "disagree": 0}, "on_each_pair's_order": {"agree": 171, "disagree": 12, "too_close_to_tell": 7}}, "rev-vdW-DF2 against r²SCAN+rVV10": {"on_each_member's_sign": {"agree": 20, "disagree": 0}, "on_each_pair's_order": {"agree": 182, "disagree": 0, "too_close_to_tell": 8}, "mean_difference": -0.111, "mean_absolute_difference_as_percent_of_the_mean_size": 3.1, "mean_absolute_difference_in_changes_between_members_as_percent_of_their_mean_size": 5.7}, "RPBE against r²SCAN+rVV10": {"on_each_member's_sign": {"agree": 20, "disagree": 0}, "on_each_pair's_order": {"agree": 173, "disagree": 9, "too_close_to_tell": 8}, "mean_difference": -0.004, "mean_absolute_difference_as_percent_of_the_mean_size": 7.9, "mean_absolute_difference_in_changes_between_members_as_percent_of_their_mean_size": 15.1}, "HSE06+rVV10 against r²SCAN+rVV10": {"on_each_member's_sign": {"agree": 18, "disagree": 0}, "on_each_pair's_order": {"agree": 146, "disagree": 1, "too_close_to_tell": 6}, "mean_difference": -0.164, "mean_absolute_difference_as_percent_of_the_mean_size": 5.5, "mean_absolute_difference_in_changes_between_members_as_percent_of_their_mean_size": 9.3}}}, {"quantity": "the atom's binding energy in the deepest minimum that was found at the opening with the sheet's atoms in their places, from the free atom (positive where it binds), in eV", "methods_and_checks": ["Plane-wave PAW DFT in our DFT code, on a neutral, free-standing sheet. r²SCAN+rVV10 (in TaS₂ and NbS₂, rev-vdW-DF2) relaxed the minima and paths, which the learned potential PET-MAD-S 1.6 proposed, and the other functionals are single points at its structures. The barriers are unchecked, as we found no measured one for a metal's passage through a known opening. Against related measurements, mostly on supported sheets or bulk crystals, r²SCAN+rVV10 missed two of our marks. Taking a top under the free atom's energy plus 0.3 eV as passable, it gave 4 of 5 reported outcomes (3 of them inferred with DFT's help), but not the only one that was blocked, Au at bilayer silica. For K on graphene it gave a binding 46% (0.46 eV) stronger, and a height just over 7% lower, than those on graphite, against marks of 25% and 7%. It met our marks on 6 bond lengths in graphene's holes (1.2% off on average; 4 are EXAFS fits of N-doped carbon powders) and on adatoms' sites and magnetism (5 of 6 right, but not Co's site). The search can miss a lower path or minimum. A second one, with other random starts and twice the effort, moved 5 of 58 random cases' barriers by over 0.1 eV: one down by 0.4 eV (53%), and four up by 8 to 14%. Another learned potential led DFT to a barrier over 0.1 eV lower in 2 of 27 (by 4 to 5%), and to such a deeper minimum in 1 of 28 (by 7% of its binding). Cells about twice as large moved 10 barriers by 0.05 eV on average (1.5% of their mean, but 45% of the smallest), and their binding energies by up to 7%, though the cases that depend most on the k-mesh weren't among them. In 4 cases VASP, on the same structures, differed by up to 0.02 eV in the barrier (at most 8%) and up to 0.13 eV in the binding energy (29% of that one)."], "members": [{"member": "graphene", "r²SCAN+rVV10": 0.46, "HSE06+rVV10": 0.46, "rev-vdW-DF2": 0.47, "RPBE": -0.03}, {"member": "hexagonal bilayer SiO₂", "r²SCAN+rVV10": 0.3, "HSE06+rVV10": 0.28, "rev-vdW-DF2": 0.24, "RPBE": -0.09}, {"member": "monolayer 1H-MoSe₂", "r²SCAN+rVV10": 1.12, "HSE06+rVV10": 1.11, "rev-vdW-DF2": 1.11, "RPBE": 0.58}, {"member": "monolayer 1H-MoS₂", "r²SCAN+rVV10": 1.19, "HSE06+rVV10": 1.15, "rev-vdW-DF2": 1.21, "RPBE": 0.63}, {"member": "monolayer 1H-MoTe₂", "note": "In r²SCAN+rVV10 a minimum with an atom of the sheet out of its place lies 0.29 eV deeper. The top is a crossing of two electronic states, and not a smooth saddle. Other functionals would put that crossing elsewhere, so their single points there are probably too low.", "r²SCAN+rVV10": 1.2, "HSE06+rVV10": 1.23, "rev-vdW-DF2": 1.17, "RPBE": 0.7}, {"member": "monolayer 1H-NbS₂", "rev-vdW-DF2": 4.25, "RPBE": 3.46}, {"member": "monolayer 1H-TaS₂", "rev-vdW-DF2": 3.88, "RPBE": 3.11}, {"member": "monolayer 1H-WSe₂", "r²SCAN+rVV10": 0.98, "HSE06+rVV10": 0.98, "rev-vdW-DF2": 0.97, "RPBE": 0.46}, {"member": "monolayer 1H-WS₂", "r²SCAN+rVV10": 1.01, "HSE06+rVV10": 0.99, "rev-vdW-DF2": 1.03, "RPBE": 0.47}, {"member": "monolayer 1T-HfSe₂", "note": "The finer k-mesh moved r²SCAN+rVV10's binding energy from 2.24 to 1.94 eV, so it probably depends on the cell's size too. On that mesh the guest leaves a band partly filled, which at this coverage costs an energy that a lone atom wouldn't pay. The finer k-mesh moved r²SCAN+rVV10's barrier from 3.07 to 3.50 eV, so it probably depends on the cell's size too. On that mesh the guest leaves a band partly filled, which at this coverage costs an energy that a lone atom wouldn't pay.", "r²SCAN+rVV10": 1.94, "HSE06+rVV10": 1.96, "rev-vdW-DF2": 2.24, "RPBE": 1.62}, {"member": "monolayer 1T-HfS₂", "note": "The finer k-mesh moved r²SCAN+rVV10's binding energy from 2.20 to 1.94 eV, so it probably depends on the cell's size too. On that mesh the guest leaves a band partly filled, which at this coverage costs an energy that a lone atom wouldn't pay.", "r²SCAN+rVV10": 1.94, "HSE06+rVV10": 1.88, "rev-vdW-DF2": 2.25, "RPBE": 1.6}, {"member": "monolayer 1T-PtSe₂", "note": "In its deepest minimum the guest has taken the site of one Pt, which it has pushed 1.6 Å away. That minimum still counts, as that atom keeps at least half of its bonds. The finer k-mesh moved r²SCAN+rVV10's binding energy from 2.69 to 2.32 eV, so it probably depends on the cell's size too.", "r²SCAN+rVV10": 2.32, "HSE06+rVV10": 2.4, "rev-vdW-DF2": 2.15, "RPBE": 1.47}, {"member": "monolayer 1T-PtS₂", "note": "In its deepest minimum the guest has taken the site of one Pt, which it has pushed 1.5 Å away. That minimum still counts, as that atom keeps at least half of its bonds. The finer k-mesh moved r²SCAN+rVV10's binding energy from 2.60 to 2.28 eV, so it probably depends on the cell's size too.", "r²SCAN+rVV10": 2.28, "HSE06+rVV10": 2.3, "rev-vdW-DF2": 2.08, "RPBE": 1.38}, {"member": "monolayer 1T-SnS₂", "note": "The finer k-mesh moved r²SCAN+rVV10's binding energy from 2.89 to 2.35 eV, so it probably depends on the cell's size too. On that mesh the guest leaves a band partly filled, which at this coverage costs an energy that a lone atom wouldn't pay. The finer k-mesh moved r²SCAN+rVV10's barrier from 2.29 to 1.88 eV, so it probably depends on the cell's size too. On that mesh the guest leaves a band partly filled, which at this coverage costs an energy that a lone atom wouldn't pay.", "r²SCAN+rVV10": 2.35, "HSE06+rVV10": 2.28, "rev-vdW-DF2": 2.74, "RPBE": 1.94}, {"member": "monolayer 1T-TiS₂", "r²SCAN+rVV10": 3.45, "HSE06+rVV10": 3.15, "rev-vdW-DF2": 3.52, "RPBE": 2.89}, {"member": "monolayer 1T-ZrS₂", "note": "The finer k-mesh moved r²SCAN+rVV10's binding energy from 2.73 to 2.45 eV, so it probably depends on the cell's size too. On that mesh the guest leaves a band partly filled, which at this coverage costs an energy that a lone atom wouldn't pay.", "r²SCAN+rVV10": 2.45, "HSE06+rVV10": 2.33, "rev-vdW-DF2": 2.68, "RPBE": 2.09}, {"member": "monolayer GaS", "r²SCAN+rVV10": 0.82, "HSE06+rVV10": 0.79, "rev-vdW-DF2": 0.86, "RPBE": 0.36}, {"member": "monolayer GaSe", "note": "The finer k-mesh moved r²SCAN+rVV10's barrier from 1.14 to 1.36 eV, so it probably depends on the cell's size too.", "r²SCAN+rVV10": 0.84, "HSE06+rVV10": 0.84, "rev-vdW-DF2": 0.88, "RPBE": 0.41}, {"member": "monolayer InSe", "r²SCAN+rVV10": 1.23, "HSE06+rVV10": 1.31, "rev-vdW-DF2": 1.51, "RPBE": 0.92}, {"member": "monolayer h-BN", "r²SCAN+rVV10": 0.56, "HSE06+rVV10": 0.53, "rev-vdW-DF2": 0.52, "RPBE": 0.04}]}]}